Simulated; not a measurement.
{"formula": "Sr2TeF2", "space_group": "I4/mmm", "property": "point defect", "of": {"defect": "S on F's site"}, "method": {"name": "r²SCAN supercell at one k-point, searched from several starting structures in PBEsol, corrected for its size, and set against HSE06's band edges", "program": "VASP 6.6.1, with our DFT code for the band edges and the permittivity, and pydefect 0.10.1 for the correction", "known_error": "Twenty-four acceptors' levels were 0.26 eV from measured ones on average, and mostly too deep, and localised holes were up to 0.8 eV too deep; formation energies were 0.5 eV off for Schottky and Frenkel pairs, nearly all in halides, and a like calculation of neutral oxygen vacancies was 0.8 eV off."}, "notes": ["Charges from +1 to −1 were calculated, in a supercell of 60 atoms whose images lie 11.8 Å apart. There, at one mean-value k-point, away from Γ, VASP relaxed eight defect structures with PBEsol, and then, with r²SCAN, the best at each charge that the defect held. A relaxation stops, often at its first step in the second functional, once it is predicted to gain under 4 meV more in the first or 8 meV in the second, and that gain is counted. One that runs out of steps may have up to 50 meV left. The size correction (after Kumagai and Oba) uses a static permittivity of 10.7 to 11.8 by axis.", "The remaining notes are on the crystal's structure and ground state.", "The gap in r²SCAN is typically 20 to 30% too narrow, by our tests."], "caution": "Some of these results are doubtful; see the notes after them.", "values": {"host_band_gap_eV": 3.12, "stable_charges": [0, -1], "further_charges_may_be_stable": true, "transition_levels": [{"charges": "0/-1", "above_valence_band_eV": 0.51, "below_conduction_band_eV": 2.61}], "formation_energy_with_fermi_level_at_valence_band_top_eV": {"0": 2.21, "-1": 2.71}, "formation_energy_with_fermi_level_in_mid_gap_eV": 1.15, "growth_for_these_energies": {"favours_the_defect": "most", "chemical_potentials_from_elements_at_0_K_eV": {"S": -0.85, "F": -4.32}, "in_equilibrium_with": ["the phases into which the crystal would decompose, in its place", "elemental Te", "solid SrF₂ from the Materials Project", "solid SrTe from the Materials Project", "solid SrS from the Materials Project"]}, "unpaired_electrons": {"0": 1, "-1": 0}}, "structure": {"cell": {"a": 4.161, "c": 13.18}, "sites": [["Sr", "4e", 0, 0, 0.3534], ["Te", "2a", 0, 0, 0], ["F", "4d", 0, 0.5, 0.25]], "relaxed_in": "r²SCAN", "starting_structure": "a calculated one, made by putting other elements into a structure from the Materials Project or the Crystallography Open Database and relaxing it with the learned potential PET-OMat"}, "ground_state": {"method": "r²SCAN", "program": "our DFT code", "energy_above_hull_meV_per_atom": 16, "magnetic_order": "none"}, "notes_on_the_results": {"notes": ["Aligned by the mean electrostatic potential, HSE06's valence-band top lies 0.26 eV below r²SCAN's, and its conduction-band bottom 0.06 eV above r²SCAN's, whose gap is 2.81 eV with the supercell's settings. These values leave out spin–orbit coupling, which narrows the ground state's gap by 0.04 eV. Unless it is said below, a deep level stays put while those edges move, so its depth changes by that edge's shift.", "At the level (0/−1) the hole is localised on a single Te (one with 8 Sr neighbours), though it is at the point of spreading. Its energy is taken from the orbital that it empties, in the distorted cell with that orbital filled, since r²SCAN would spread it out, and moves with the valence-band top from r²SCAN to HSE06. In our tests holes that spread this far over their neighbours came out 0.2 to 0.3 eV too deep in a cell of the usual size. It isn't known whether the defect can turn positive, since no starting structure put a second hole into the first one's distortion.", "At a charge of −1, it has 4 Sr at 2.66 Å and 4 F at 3.11 Å, where F had 4 Sr at 2.49 Å and 4 F at 2.94 Å. At a charge of 0 the defect has the localised hole. 39% of its orbital is on one Te, with 26% in all on two more Te and 14% on one S nearby. The first Te's 8 bonds to Sr, of 3.44 to 3.66 Å, change by between −0.05 and +0.13 Å.", "These energies put the crystal 16 meV per atom above its competing phases of other formulas, which is within the functional's error, so it is taken as level with them, which narrows the chemical potentials' range or fixes them.", "The following capture's numbers are only for information, and aren't settled, since the carrier is loosely trapped, and in GaN such a one's emission came out 0.8 eV too low. At a charge of 0 the defect can capture an electron from the conduction-band bottom, which frees 2.61 eV. The atoms then move, by 4.5 amu^½ Å in mass-weighted distance, and give 0.61 eV to phonons, so the emission peaks at 2.01 eV. Of that relaxation, 0.26 eV is the correction for the cell's size, mostly for the ions' polarisation beyond it. The motion and its forces are only those within the cell. By the forces that set off that motion, the phonons' mean energy is 20 meV, and so the Huang–Rhys factor is 30. That makes the band 0.26 eV wide at half its height in the cold, and 0.43 eV at 300 K. The two states' parabolas cross 1.7 eV up, which is the classical barrier to capture without light. Any error in HSE06's gap passes into these energies.", "F₂ is taken as no richer than at 1000 K and 1 bar, and all else is at 0 K. With the Fermi level less than 0.41 eV below the conduction-band bottom its energy is below zero, so it would form until it had pushed the Fermi level back.", "Only the nearest neighbours are listed, so longer bonds may be left out. HSE06 often makes so wide a gap too narrow, by a few tenths of an eV or, in the widest, by over 2 eV, so levels may lie further from one edge or both than is given, and one just inside the true gap may be missed. The edges' error also passes into the formation energies of charged states, and of those with a shallow or localised carrier."]}, "run_times": {"this_property": ["Our DFT code, r²SCAN single point (5 atoms, 72 k-points): 5 s on 4 vCPUs (Intel Xeon).", "Our DFT code, HSE06 single point (5 atoms, 72 k-points): 7 s on 16 vCPUs (AMD EPYC).", "Our DFT code, r²SCAN single point with band energies (5 atoms, 147 k-points, bands at 4 k-points): 6 s on 4 vCPUs (Intel Xeon).", "Our DFT code, r²SCAN DFPT Γ-point phonons, permittivity and Born charges with their ground state (5 atoms, 72 k-points, 243-point k-mesh for the density and further k-points of its own for the field's response): 68 s on 4 vCPUs (Intel Xeon).", "pydefect, finite-size charge corrections, 10 runs: 2 to 4 s each on 4 vCPUs (AMD EPYC), summing to 24 s.", "Its runs, timed or not, include those on the perfect crystal, and any on an element, but not those behind its hull of competing phases."]}}